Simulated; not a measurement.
{"formula": "Mg4Ag3Au", "space_group": "R-3m", "property": "orbital make-up of the electronic states", "method": {"name": "r²SCAN, with Löwdin's projections of the states", "program": "our DFT code", "known_error": "In our tests on 61 crystals, our DFT code and VASP agreed within 0.05 eV on a centre and 1 point on a share nine times in ten, but another choice of orbitals often changes a share by 10 to 60% of itself, and typically moves a centre by 0.1 eV, or by 0.3 for an early metal's d and 0.7 for a metal's p."}, "notes": ["Our DFT code projects the states on free atoms' orbitals, made orthogonal by Löwdin's method, and our own script averages over energy, so counts and shares are approximate.", "A shell's centre is the mean energy of the middle 80% of its filled states, over all its element's atoms, and its marks are the means around their 10% and 90% points. Its count includes its share of the bonds, so a formally empty shell has one too.", "Energies are from the Fermi level, and states are counted down to −12 eV. A shell may have gaps between its marks, so its centre is a mean and needn't be a level. Weight in a distant band can pull a mark far out, and the centre too.", "Densities of states are of both spins, and are converged to about 5%, except beside narrow peaks and in dips. Those at the Fermi level are averaged over about 0.1 eV, so beside a steep edge they take in its tail.", "These states are calculated without spin–orbit coupling, which would split Au 5d."], "caution": "Some of these results are doubtful; see the notes after them.", "structure": {"cell": {"a": 4.654, "c": 22.827}, "sites": [["Mg", "6c", 0, 0, 0.127], ["Mg", "6c", 0, 0, 0.3769], ["Ag", "3a", 0, 0, 0], ["Ag", "6c", 0, 0, 0.2524], ["Au", "3b", 0, 0, 0.5]], "relaxed_in": "r²SCAN", "starting_structure": "a calculated one from the Alexandria database"}, "values": {"filled_shells": {"Ag 4d": {"electrons_per_atom": 9.9, "centre_eV": -5.41, "lower_mark_eV": -6.1, "upper_mark_eV": -4.6}, "Au 5d": {"electrons_per_atom": 9.8, "centre_eV": -5.08, "lower_mark_eV": -6.0, "upper_mark_eV": -4.2}}, "states_at_the_fermi_level_per_eV_per_atom": 0.28, "mean_states_per_eV_per_atom_in_ranges_from_the_fermi_level": {"−1.5 to 0 eV": 0.29, "−0.3 to 0 eV": 0.27, "0 to 0.3 eV": 0.27, "0 to 1.5 eV": 0.25}, "shares_at_the_fermi_level_percent": {"Ag 4d": 3, "Au 5d": 2, "the rest": 95}, "states_at_the_fermi_level_per_eV_per_atom_of_its_element": {"Ag 4d": 0.026, "Au 5d": 0.044}}, "ground_state": {"method": "r²SCAN", "program": "our DFT code", "energy_above_hull_meV_per_atom": 1, "magnetic_order": "none"}, "repeats": [{"of": "the analysis of the shells", "report": ["Our own script projected VASP's r²SCAN states of our DFT code's structure on free atoms' orbitals, made orthogonal by Löwdin's method, so counts and shares are approximate.", "Filled states per atom, of the shells that this analysis covers, with their centre, and in brackets their mean energies around the 10% and the 90% mark: Ag 4d, 9.9 electrons at −5.40 eV (−6.11 to −4.60); Au 5d, 9.8 electrons at −5.10 eV (−6.00 to −4.27).", "Energies are from the Fermi level, and states are counted down to −12 eV. A shell may have gaps between its marks, and a little weight in a distant band can pull either one far out."]}, {"of": "the analysis of the Fermi level", "report": ["Our own script projected VASP's r²SCAN states of our DFT code's structure on free atoms' orbitals, made orthogonal by Löwdin's method, so counts and shares are approximate.", "States at the Fermi level, per eV and per atom of each element: Ag 4d 0.025 and Au 5d 0.041. So the states there are 3% Ag 4d, 2% Au 5d and 95% in other orbitals.", "All the states, of both spins, per eV and atom: 0.272 at the Fermi level. Below it they average 0.272 over 0.3 eV and 0.293 over 1.5 eV, and above it 0.265 and 0.250.", "Within 1.5 eV of the Fermi level, and averaged over about 0.1 eV, that density is highest (0.33) at −1.10 eV. It is lowest (0.22) at +1.10 eV."]}], "notes_on_the_results": {"notes": ["Within 1.5 eV of the Fermi level the density of states, per eV and atom and averaged over about 0.1 eV, is highest (0.33) at −1.10 eV. Within 1.5 eV of the Fermi level it is lowest (0.22) at +1.10 eV.", "The rest of the states lies in shells that aren't named, such as most elements' outer s, or in no orbital, as between the atoms. At the Fermi level it is so large that the named shells are a poor description. Most metals' empty p shells aren't projected on, so their neighbours' counts and shares take in part of that weight."]}, "run_times": {"this_property": ["Our DFT code, r²SCAN single point with density of states (8 atoms, 9×9×9 k-mesh, 17×17×17 k-mesh for the density of states): 23 s on 16 vCPUs (AMD EPYC)."]}}